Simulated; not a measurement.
{"formula": "Li2MnSnS4", "space_group": "Pc", "property": "piezoelectric response", "method": {"name": "r²SCAN, from the Berry phases and stresses of strained cells, the Born charges and the vibrations at Γ, at 0 K, with those charges from Berry phases, and with the electronic permittivity in HSE06, in its magnetic order", "program": "dft", "known_error": "In our tests of r²SCAN on three crystals like wurtzite, d₃₃ was 2 to 20% from the measured one, and a soft crystal's coefficients, or those whose electrons' and atoms' parts largely cancel, can be much further off; none of those tests was on a magnet."}, "notes": ["The coefficients are the independent ones of one domain, in Voigt's notation, with x along a and y in the plane of a and b. e is for a held strain, and d for a free crystal. Both change sign in the inverted crystal.", "The values leave out spin–orbit coupling.", "The remaining notes are on the crystal's structure and ground state.", "r²SCAN can choose the wrong magnetic order, or give one to a crystal that really has none."], "caution": "Some of these results are doubtful; see the notes after them.", "structure": {"cell": {"a": 6.451, "b": 6.847, "c": 10.274, "beta": 128.74}, "sites": [["Li", "2a", 0, 0.1607, 0], ["Li", "2a", 0.2514, 0.332, 0.7531], ["Mn", "2a", 0.7458, 0.3294, 0.2491], ["Sn", "2a", 0.4971, 0.1702, 0.5012], ["S", "2a", 0.1221, 0.1771, 0.4997], ["S", "2a", 0.3752, 0.3303, 0.2537], ["S", "2a", 0.6216, 0.1611, 1.0027], ["S", "2a", 0.8648, 0.3363, 0.7467]], "relaxed_in": "r²SCAN", "starting_structure": "a calculated one from the Materials Project"}, "values": {"largest_longitudinal_e_C_per_m2": 0.33, "largest_longitudinal_d_pC_per_N": 7.6, "largest_shear_d_pC_per_N": 11.0, "size_of_hydrostatic_d_pC_per_N": 0.4, "largest_longitudinal_g_mV_m_per_N": 110, "largest_thickness_coupling_k2_percent": 2.3, "largest_shear_thickness_coupling_k2_percent": 3.6, "largest_clamped_film_e31f_C_per_m2": 0.29, "largest_harvesting_figure_GPa": 1.3, "e_C_per_m2": {"e11": -0.32, "e12": 0.17, "e13": 0.17, "e15": -0.01, "e24": 0.01, "e26": 0.13, "e31": -0.02, "e32": 0.01, "e33": 0.0, "e35": 0.11}, "d_pC_per_N": {"d11": -7.5, "d12": 3.5, "d13": 4.5, "d15": -0.8, "d24": 0.4, "d26": 9.3, "d31": -0.4, "d32": 0.4, "d33": -0.1, "d35": 7.2}, "elastic_constants_GPa": {"C11": 69.6, "C12": 25.8, "C13": 24.5, "C22": 64.6, "C23": 30.8, "C33": 56.3, "C44": 16.9, "C55": 15.9, "C66": 14.2, "C15": 0.2, "C25": 0.1, "C35": 0.3, "C46": -0.1}}, "ground_state": {"method": "r²SCAN", "program": "dft", "energy_above_hull_meV_per_atom": 0, "magnetic_order": "antiferromagnetic"}, "notes_on_the_results": {"notes": ["Those differ slightly, which adds to the error of any difference between the runs, and can by itself fail a check.", "Perturbation theory here doesn't take r²SCAN with spin, so the electronic permittivity, on which k² and g rest in part, is HSE06's. The field's k-mesh was a little too coarse. So HSE06's response is corrected by half of the change that PBEsol+U shows from that mesh to a converged one, since HSE06's electronic permittivity changed by about that share in our tests. Uncorrected, the mean electronic permittivity is 4.34. In our tests HSE06's electronic permittivity was 5% below the measured one in MnO, and 7 to 25% below PBEsol+U's in four oxides.", "The longitudinal e is largest in size along a, at −0.33 C/m². Of that, +0.48 comes from the electrons with the atoms held, and −0.81 from the atoms' shifts.", "A plate's most nearly longitudinal thickness vibration has a coupling k² of up to 2.3%, with the plate's normal along (x, y, z) = (1.00, 0.00, 0.03). Along it, the static permittivity with the cell held is 7.3, and the stiffness against stretching is 70 GPa. A shear thickness vibration's k² is up to 3.6%, with the normal along (x, y, z) = (−0.84, 0.00, 0.54). Its motion is along (x, y, z) = (0.44, 0.00, 0.90), with an e of 0.21 C/m² in size and a stiffness at zero field of 18.1 GPa. The static permittivity along that normal is 7.1.", "In a film that its substrate holds in the plane, the transverse coefficient e₃₁,f, which is the charge on its faces for a stretch in the plane, is up to 0.29 C/m² in size, with the film's normal along a. With that normal, e₃₁,f is +0.29 C/m² for any stretch in the plane. Of the +0.29, −0.44 comes from the electrons with the atoms held, and +0.73 from the atoms' shifts. The harvesting figure e₃₁,f²/ε is up to 1.3 GPa, with the normal along a, where the film's relative permittivity is 7.5.", "In size, the largest longitudinal d is 7.6 pC/N, along (x, y, z) = (1.00, 0.00, 0.03). The largest voltage coefficient g of a plate with electrodes on its faces, which is d over the free crystal's permittivity, both along its normal, is 110 mV m/N, along a. The largest shear coefficient of any cut is 11.0 pC/N in size, with the field along (x, y, z) = (−0.86, 0.00, 0.50), and the shear in a plane that contains the field. The hydrostatic coefficient, which is the polarisation that an equal pressure on all sides gives, is 0.4 pC/N in size.", "For comparison, the crystal was relaxed again and calculated wholly in PBEsol, with a U of 3.9 eV on Mn. Its volume there is 1.0% smaller. Its gap on the k-mesh is then 2.17 eV. That gives a largest longitudinal e of 0.36 C/m² and d of 9.6 pC/N. That relaxation, and any run in PBEsol with phonons or Berry phases, count in this record's times, but not in its values.", "The remaining notes are on the crystal's structure and ground state.", "Without a U, the gap in r²SCAN of a compound with moments on an open d shell can be several times too narrow."]}, "run_times": {"this_property": ["r²SCAN finite-difference Γ-point phonons with their ground state (32 atoms, 3×3×3 k-mesh, spin-polarised): 38 min on 16 vCPUs (Intel Xeon).", "r²SCAN single point with Berry-phase polarisation, 58 runs (32 atoms, 3×3×3 k-mesh, spin-polarised): 21 to 73 s each on 16 vCPUs (Intel Xeon), summing to 47 min.", "HSE06 single point (32 atoms, 8 k-points, spin-polarised): 1.7 min on 16 vCPUs (Intel Xeon).", "HSE06 DFPT permittivity and Born charges with their ground state (32 atoms, 8 k-points, spin-polarised): 68 min on 32 vCPUs (Intel Xeon).", "PBEsol+U single point (32 atoms, 16 k-points, spin-polarised): 37 s on 4 vCPUs (AMD EPYC).", "PBEsol+U single point, 2 runs (32 atoms, 60 k-points, spin-polarised): 23 to 39 s each on 16 vCPUs.", "PBEsol+U single point with band energies, 4 runs (32 atoms, 60 k-points, spin-polarised): from 27 s (bands at 5 k-points) to 90 s (bands at 52 k-points) on 16 vCPUs, summing to 4.0 min.", "PBEsol+U DFPT permittivity and Born charges with their ground state (32 atoms, 8 k-points, spin-polarised): 5.5 min on 16 vCPUs (Intel Xeon).", "PBEsol+U DFPT permittivity and Born charges with their ground state (32 atoms, 3×3×3 k-mesh, further k-points of its own for the field's response, spin-polarised): 2.5 min on 16 vCPUs (Intel Xeon).", "PBEsol+U relaxation (32 atoms, 16 k-points, spin-polarised, 5 steps): 22 s on 16 vCPUs (AMD EPYC).", "PBEsol+U DFPT Γ-point phonons, permittivity and Born charges with their ground state (32 atoms, 3×3×3 k-mesh, further k-points of its own for the field's response, spin-polarised): 6.6 min on 16 vCPUs (Intel Xeon).", "PBEsol+U single point with Berry-phase polarisation, 9 runs (32 atoms, 3×3×3 k-mesh, spin-polarised): 13 to 47 s each on 16 vCPUs (Intel Xeon), summing to 3.4 min.", "Together these used 66 vCPU-hours."]}}